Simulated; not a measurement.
{"formula": "Sr3Y3MgS8", "space_group": "R-3m", "property": "relaxed structure and formation energy", "method": {"name": "r²SCAN+rVV10", "program": "dft"}, "notes": ["A learned potential took the relaxation's first steps, and DFT finished it. No distortion of lower symmetry was looked for, except any that an order of spins or orbitals brings, so the crystal may be unstable against one.", "The hull is built from a list of measured and predicted phases of these elements, in the same method. Most of those were relaxed by a learned potential and then loosely by DFT, which in a few left the potential's cell as it was.", "In our tests the cohesive energies of 22 transition metals missed by 0.4 eV per atom on average, and a compound carries its elements' errors in proportion.", "The states at the Fermi level are averaged over about 0.1 eV.", "A label such as S1 counts that element's sites, in the structure's order.", "Our list of phases has no other structure of this formula, so none was compared."], "structure": {"cell": {"a": 7.928, "c": 20.342}, "sites": [["Sr", "9d", 0.5, 0, 0.5], ["Y", "9e", 0.5, 0, 0], ["Mg", "3a", 0, 0, 0], ["S", "6c", 0, 0, 0.2569], ["S", "18h", 0.1627, 0.8373, 0.0729]], "relaxed_in": "r²SCAN+rVV10", "before_relaxation": {"source": "a calculated one from the Alexandria database", "space_group": "R-3m", "cell": {"a": 7.979, "c": 20.518}, "sites": [["Sr", "9d", 0.5, 0, 0.5], ["Y", "9e", 0.5, 0, 0], ["Mg", "3a", 0, 0, 0], ["S", "6c", 0, 0, 0.2568], ["S", "18h", 0.1626, 0.8374, 0.0726]]}}, "values": {"formation_energy_eV_per_atom": -2.306, "energy_above_hull_meV_per_atom": 54, "cohesive_energy_eV_per_atom": 5.33, "band_gap_eV": 0.0, "states_at_fermi_level_per_eV_per_atom": 0.2, "unenhanced_sommerfeld_coefficient_mJ_per_K2_per_mol_of_atoms": 0.48, "density_g_per_cm3": 3.65, "volume_Å3_per_atom": 24.61, "magnetic_order": "none", "dimensions_of_bonding": 3, "is_polar": false, "nearest_neighbours_Å": {"Mg–S": 2.68, "Y–S": 2.75, "Sr–S": 2.93}, "neighbours": {"Sr": "6 S (2 at 2.93 and 4 at 2.96 Å) [SrS₆ octahedron, angles 82 to 98°]", "Y": "6 S (4 at 2.75 and 2 at 2.77 Å) [YS₆ octahedron, angles 85 to 95°]", "Mg": "6 S at 2.68 Å [MgS₆ octahedron]", "S1": "3 Y at 2.77 Å and 3 Sr at 2.93 Å", "S2": "1 Mg at 2.68 Å, 2 Y at 2.75 Å and 2 Sr at 2.96 Å"}, "shortest_distances_of_other_pairs_Å": {"Sr–Sr": 3.96, "Y–Y": 3.96, "Y–Mg": 3.96}, "lowest_mixture_of_other_formulas": [{"formula": "SrS", "space_group": "Fm-3m", "share_of_atoms": 0.311, "formation_energy_eV_per_atom": -2.489, "structure_is_from": "the Materials Project"}, {"formula": "SrY2S4", "space_group": "Pnma", "share_of_atoms": 0.311, "formation_energy_eV_per_atom": -2.484, "structure_is_from": "the Materials Project"}, {"formula": "Y5S6", "space_group": "C2/m", "share_of_atoms": 0.244, "formation_energy_eV_per_atom": -2.397, "structure_is_from": "Alexandria"}, {"formula": "MgS", "space_group": "Fm-3m", "share_of_atoms": 0.133, "formation_energy_eV_per_atom": -1.699, "structure_is_from": "the Materials Project"}], "energy_above_that_mixture_meV_per_atom": 54}, "notes_on_the_results": {"notes": ["Through its 6 S, Sr shares edges with 4 Sr, 4 Y and 2 Mg, and corners with 6 Y. Through its 6 S, Y shares edges with 4 Sr, 4 Y and 2 Mg, and corners with 6 Sr. Through its 6 S, Mg shares edges with 6 Sr and 6 Y.", "The formation energy is relative to fcc Sr (ferromagnetic in r²SCAN+rVV10, unlike the real metal; the moments lower that metal by about 8 meV per Sr atom), hcp Y (ferromagnetic in r²SCAN+rVV10, unlike the real metal; the moments lower that metal by about 40 meV per Y atom), hcp Mg and orthorhombic S₈.", "No lower state came from starting with parallel spins.", "Its Fermi level lies about 0.6 eV above a gap of about 2.0 eV, with 1 electron between them for every 15 atoms."], "on_the_method": {"known_error": "On compounds with a large volume per atom in our tests, it missed measured formation enthalpies by 0.06 eV per atom and volumes by 1.7% on average. Its competing phases and elements may have used any of our builds. Put on one zero, their energies agreed within 0.13 meV per atom in nine of ten, but about one magnetic run in fifty ended in another state."}}, "run_times": {"relaxation_and_ground_state": ["The learned potential PET-MAD, first guess at the structure, which DFT may not use (15 atoms): 14 s on 4 vCPUs (AMD EPYC).", "r²SCAN+rVV10 single point, 2 runs (15 atoms): 14 s (108 k-points, light settings) and 15 s (3×3×3 k-mesh, spin-polarised) on 4 vCPUs (AMD EPYC).", "r²SCAN+rVV10 single point, 3 runs (15 atoms): from 7 s (108 k-points, spin-polarised, light settings) to 9 s (320 k-points) on 16 vCPUs (AMD EPYC), summing to 23 s.", "r²SCAN+rVV10 relaxation (15 atoms, 5×5×5 k-mesh, 5 steps): 14 s on 16 vCPUs (AMD EPYC).", "r²SCAN+rVV10 single point with band energies (15 atoms, 5×5×5 k-mesh, bands at 90 k-points): 14 s on 16 vCPUs (AMD EPYC).", "Together these used 16 vCPU-minutes."]}}